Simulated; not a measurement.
{"formula": "Pb2P2Se6", "space_group": "P2_1/c", "property": "effective masses", "method": {"name": "r²SCAN+rVV10 without spin–orbit coupling or phonons, as the bare bands' conductivity masses, averaged over each edge's carriers at 300 K", "program": "The DFT code and BoltzTraP2 26.3.1", "known_error": "Without spin–orbit coupling, masses in compounds of Tl, Pb, Bi, Po or At can be far off, and in our tests on two lead chalcogenides were about four times the measured ones or more."}, "notes": ["A carrier's mass is the harmonic mean over directions.", "The distance to the next band is the least at one k-point, among the states within 0.1 eV of the edge.", "Spin–orbit coupling on its heavy atoms can change the masses markedly.", "Coordinates of k are in the reciprocal axes of the conventional cell.", "The remaining notes are on the crystal's structure and ground state.", "Without spin–orbit coupling, the gap in r²SCAN+rVV10 of a compound of Pb, Bi or Po can be far wider than the real one, as it is in PbTe and Bi₂Te₃.", "With spin–orbit coupling a gap in r²SCAN+rVV10 is usually too narrow, so it needn't be nearer the real one than the gap without."], "caution": "The crystal's structure or ground state is in some doubt; see the notes after the results.", "values": {"electron_mass_mₑ": 0.58, "electron_masses_by_direction_mₑ": {"at 17° from the normal to the bc plane": 0.36, "at 17° from c": 0.66, "along b": 1.1}, "electron_density_of_states_mass_mₑ": 1.0, "effective_density_of_conduction_states_at_300_K_per_cm3": 2.6e+19, "conduction_bottom_at": "near k = (0.42, 0, −0.67)", "distance_to_the_next_conduction_band_eV": 0.18, "hole_mass_mₑ": 1.6, "hole_masses_by_direction_mₑ": {"at 7° from [10−1]": 0.95, "at 27° from the normal to the bc plane": 2.3, "along b": 2.4}, "hole_density_of_states_mass_mₑ": 4.0, "effective_density_of_valence_states_at_300_K_per_cm3": 2e+20, "valence_top_at": "near k = (0.16, 0.02, −0.1)", "distance_to_the_next_valence_band_eV": 0.0}, "structure": {"cell": {"a": 6.955, "b": 7.669, "c": 11.829, "beta": 124.43}, "sites": [["Pb", "4e", 0.2148, 0.1125, 0.2522], ["P", "4e", 0.1236, 0.6079, 0.0635], ["Se", "4e", 0.1082, 0.192, 0.9441], ["Se", "4e", 0.2779, 0.7022, 0.956], ["Se", "4e", 0.3755, 0.0028, 0.7659]], "relaxed_in": "r²SCAN+rVV10", "starting_structure": "a calculated one from the Materials Project"}, "ground_state": {"method": "r²SCAN+rVV10", "program": "dft", "energy_above_hull_meV_per_atom": 0, "magnetic_order": "none"}, "notes_on_the_results": {"notes": ["The remaining notes are on the crystal's structure and ground state.", "The ground state's band edges weren't searched for again with spin–orbit coupling, so its gap with that may be too wide."]}, "run_times": {"this_property": ["r²SCAN+rVV10 single point with band energies, 6 runs (20 atoms, 24 k-points): from 17 s (bands at 39 k-points) to 66 s (bands at 320 k-points) on 16 vCPUs (AMD EPYC), summing to 4.3 min.", "r²SCAN+rVV10 single point with band energies (20 atoms, 24 k-points, bands at 2 k-points): 21 s on 4 vCPUs (AMD EPYC).", "BoltzTraP2, band interpolation and Boltzmann transport (20 atoms, 8 bands, 696 irreducible k-points): 22 s on 4 vCPUs (Intel Xeon).", "Together these used 71 vCPU-minutes."]}}